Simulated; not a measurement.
{"formula": "K2LiAlH6", "space_group": "R-3m", "property": "point defect", "of": {"defect": "interstitial Al"}, "method": {"name": "HSE06 supercell at one k-point, with the atoms held where r²SCAN left them after a search in PBEsol, and corrected for its size", "program": "VASP 6.6.1, with our DFT code for the band gap and the permittivities, and pydefect 0.10.1 for the correction"}, "notes": ["Charges from +3 to −1 were calculated, in a supercell of 60 atoms whose images lie 9.6 Å apart. There, at one mean-value k-point, away from Γ, VASP relaxed 43 defect structures with PBEsol, and then, with r²SCAN, the best at each charge that the defect held. A relaxation stops, often at its first step in the second functional, once it is predicted to gain under 4 meV more in the first or 8 meV in the second, and that gain is counted. One that runs out of steps may have up to 50 meV left. The size correction (after Kumagai and Oba) uses a static permittivity of 7.5 to 8.3 by axis.", "VASP then ran HSE06 on six of the defect's structures and on the perfect cell, with the atoms held. Those are the states that were stable in r²SCAN or might become so, and the hybrid hasn't tested any other charge. The valence-band top is the perfect cell's highest level, moved by r²SCAN's step from its k-point to the true top, and the gap of 3.7 eV is HSE06's by our DFT code.", "Each charge's spin was chosen at a k-point that splits degenerate levels, and in PBEsol unless another came close there, so a higher one may be the true one. Only its likeliest places were calculated, so a lower one may have been missed. Only the nearest neighbours are listed, so longer bonds may be left out.", "The remaining notes are on the crystal's structure and ground state.", "The gap in r²SCAN is typically 20 to 30% too narrow, by our tests."], "caution": "Some of these results are doubtful; see the notes after them.", "structure": {"cell": {"a": 5.564, "c": 27.142}, "sites": [["K", "6c", 0, 0, 0.127], ["K", "6c", 0, 0, 0.2863], ["Li", "6c", 0, 0, 0.4075], ["Al", "3a", 0, 0, 0], ["Al", "3b", 0, 0, 0.5], ["H", "18h", 0.1445, 0.8555, 0.4608], ["H", "18h", 0.1512, 0.8488, 0.0372]], "relaxed_in": "r²SCAN", "starting_structure": "a calculated one from the Materials Project"}, "values": {"host_band_gap_eV": 3.69, "stable_charges": [3, 1, 0, -1], "transition_levels": [{"charges": "+3/+1", "above_valence_band_eV": 2.26, "below_conduction_band_eV": 1.43}, {"charges": "+1/0", "above_valence_band_eV": 3.14, "below_conduction_band_eV": 0.55}, {"charges": "0/-1", "above_valence_band_eV": 3.2, "below_conduction_band_eV": 0.49}]}, "ground_state": {"method": "r²SCAN", "program": "our DFT code", "energy_above_hull_meV_per_atom": 0, "magnetic_order": "none"}, "notes_on_the_results": {"notes": ["As the Fermi level rises through the gap, the defect's charge goes from +3 to +1, then 0, then −1. (+3/+1) lies 2.26 eV above the valence-band top and 1.43 eV below the conduction-band bottom. It takes more than one electron at once (negative U), and there the charge +2 lies 0.19 eV higher. (+1/0) lies 3.14 eV above the valence-band top and 0.55 eV below the conduction-band bottom. (0/−1) lies 3.20 eV above the valence-band top and 0.49 eV below the conduction-band bottom.", "At a charge of +3, it has 6 H at 1.70 to 1.87 Å, and one Li atom has moved 3.5 Å away from it. At a charge of +1, it has 5 H at 1.83 to 2.18 Å, and one Li atom has moved 3.3 Å away from it. At a charge of 0, with one unpaired electron and 59% of the atoms' spin on one Al and two K, it has 3 H at 1.68 to 1.80 Å, and 2 H atoms have moved 1.2 to 1.4 Å away from it. At a charge of −1, it has 2 H at 1.72 Å, and one H atom has moved 2.0 Å off its site.", "Where this defect's charge is +3, an atom has left its site, or a carrier lies some way off, so the defect has no clear centre. The size correction's point charge is then put at whichever of several places, among the defect's parts, makes the correction largest. One point charge describes so extended a defect only roughly, so that energy and its levels are less sure.", "At a charge of −1, besides the usual starting structures, one of the structures began with this Al in the void that the usual ones gave it at a charge of +1, and one in another void that was used for the positive charges. No such starting structure gave a lower state that holds its charge. At charges of +3, +1 and −1, 20 of the structures began with this Al exchanged with a nearby K or Li. Low-lying results were relaxed at neighbouring charges too. At least one of those runs didn't settle, or rearranged the whole cell, and is left out. The promising ones were relaxed with r²SCAN too, and were to count only where they lay over 0.05 eV below the best other structure. In VASP's runs with r²SCAN, those led to a lower structure than the rest of the search did, by 2.14 eV at +3, 1.01 eV at +2 and 0.10 eV at +1. At +1 the hybrid was run both on the best of those structures and on the best other one, and took the lower by its own energies. At +3, +2 and +1 this Al has taken the place of one Li, and lies 0.03 to 0.31 Å from that site. So the defect is there really Al on Li's site, with an interstitial Li 2.96 to 3.45 Å away. At +3 that Li has 3 H at 1.73 to 1.77 Å. No barrier between the forms was calculated, so a higher one may persist, with other levels. Not every stable charge has that form, and a level between two forms holds only in equilibrium, since the atoms have to change places. The distortions that might trap a carrier at +3 were sought only on the Al and the atoms nearest it, which needn't include the displaced Li. Once this Al has the site of one K or Li, and that atom lies about 3.5 to 3.8 Å away or more, the two are taken as separate defects, and aren't counted here. Those may together cost less.", "The charge 0 is stable by only 0.03 eV, which is within this method's error, so it may not be stable at all. HSE06 often makes so wide a gap too narrow, by a few tenths of an eV or, in the widest, by over 2 eV, so levels may lie further from one edge or both than is given, and one just inside the true gap may be missed."], "on_the_method": {"known_error": "This sort of defect wasn't checked systematically, but donors' levels deeper than 0.1 eV were 0.3 eV from measured ones on average, and anion vacancies' 0.5 eV."}}, "run_times": {"this_property": ["Our DFT code, r²SCAN single point (20 atoms, 32 k-points): 5 s on 4 vCPUs (AMD EPYC).", "Our DFT code, HSE06 single point with band energies (20 atoms, 25 k-points, bands at 1 k-point): 47 s on 16 vCPUs (AMD EPYC).", "Our DFT code, r²SCAN single point with band energies (20 atoms, 108 k-points, bands at 4 k-points): 7 s on 4 vCPUs (AMD EPYC).", "Our DFT code, r²SCAN DFPT Γ-point phonons, permittivity and Born charges with their ground state (20 atoms, 32 k-points, further k-points of its own for the field's response): 18 s on 16 vCPUs (AMD EPYC).", "pydefect, finite-size charge corrections, 52 runs: 2 to 4 s each on 4 vCPUs, summing to 2.4 min.", "Its runs, timed or not, include those on the perfect crystal, and the semilocal search for the defect's structures."]}}